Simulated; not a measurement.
{"material": "Y₅Ge₃ on 6H-SiC(0001)", "family": "contacts to silicon carbide", "design": {"semiconductor": "6H-SiC", "face": "(0001)", "contact": "Y5Ge3"}, "name": "Y₅Ge₃ on 6H-SiC(0001)", "semiconductor": "6H-SiC", "semiconductor_face": "(0001)", "contact": "Y5Ge3", "contact_structure": "Mn₅Si₃ type", "contact_space_group": "P6_3/mcm", "spin": "none, so any magnetic order is left out", "terminating_element": null, "segregated_element": null, "method": "Periodic cells of alternating semiconductor and contact, each with two interfaces and its own orientation of the contact, which takes the strain. The learned potential PET-MAD chose each cell's endings and arrangement. Our DFT code then relaxed all but the semiconductor's middle in r²SCAN (PAW, 480 eV). A barrier joins r²SCAN's Fermi level to the bulk's HSE06 band edges through the electrostatic potential in that middle, with spin–orbit coupling in the valence edge. It is the named face's, and the interface energy is the mean of that face's and the opposite one's. The interface energy is against the bulk semiconductor and the strained contact, whose strain energy is the learned potential's, at the chemical potentials given, which are in the middle of any range that is left free, and against the pure element for any added atoms. That with no reservoir has each cell at the potentials that favour it least, of those that the two crystals allow. A relaxation has settled once its forces are under 0.12 eV/Å and the next step promises under 0.03 eV, or once they are under 0.35 eV/Å and two steps have gained under 0.03 eV.", "check_against_measurements": {"summary": "This method failed its comparison with measurements on such contacts. Against 8 published barriers of cleanly laid or reacted contacts on bare 6H-SiC, it was 0.39 eV off (root mean square), and 0.18 eV too high on average. Seven more, on oxygen-covered 3C-SiC, were 0.71 eV too low. Over all 15, the difference between two contacts was 0.51 eV off, which is worse than the 0.41 eV of predicting none, and had the right sign in only 12 of 23 pairs that differ by 0.2 eV or more. Most compounds, and interface energies, are unchecked. The calculated gaps are 0.11 to 0.14 eV under the measured ones in Hara's thesis (Kyoto University). So these values are this method's, and aren't known to be a real contact's.", "properties": {}}, "notes": ["with one cell, the barrier is that of the arrangement found, and another search could give a different one", "on this polar face the barrier is rough, as the potential's slope in the semiconductor's middle is followed in a straight line to the face", "every interface is clean and at 0 K; the search lets the outer 3 to 4 Å of each crystal mix, which for a reactive metal can take up most or all of the contact, as that may be only 11 Å thick", "the search is short and can miss the lowest arrangement, and the barriers have no image lowering or band bending", "the k-mesh is shifted to leave out the zone's centre, so states at a band's very edge aren't sampled; a negative barrier means that the Fermi level lies in the band, and its size is rough", "VASP supplied the band edges' small steps from the k-mesh to the true extrema, and the spin–orbit shift", "the search could add or remove outer atoms, so the element that meets the contact needn't be the one that usually ends this face"], "electron_barrier_eV": 1.44, "hole_barrier_eV": 1.47, "hse06_band_gap_eV": 2.91, "interface_energy_J_per_m2": 1.32, "interface_energy_with_no_reservoir_J_per_m2": 1.58, "values_are": "means over the cells", "cells_without_a_result": 0, "barrier_standard_error_eV": 0.27, "barrier_standard_error_is": "from the 0.27 eV by which such a contact's cells usually scatter", "chemical_potentials_against_the_elements_eV": {"Si": -0.36, "C": -0.36, "Y": -0.76, "Ge": -1.27}, "cells": [{"contact_face": "(0001)", "contact_strains_percent": [-4.2, -4.2], "area_angstrom2": 57.4, "formula": "C63Ge15Si64Y27", "electron_barrier_eV": 1.44, "hole_barrier_eV": 1.47, "interface_energy_J_per_m2": 1.32, "rough_electron_barrier_at_the_opposite_face_eV": 1.78, "k_mesh": [4, 4, 1], "largest_force_eV_per_angstrom": 0.144, "relaxation_settled": true, "thickest_mixed_layer_angstrom": 0.0, "contact_atoms": 42, "contact_atoms_over_3.6_angstrom_from_the_semiconductors": 31, "structure_from_the_learned_potential": {"lattice_angstrom": [[-1.538, 7.993, 0.0], [-6.153, -5.329, 0.0], [2.822, 1.954, 42.402]], "species": ["Y", "Ge", "Ge", "Ge", "Y", "Y", "Y", "Y", "C", "C", "C", "C", "C", "C", "C", "Si", "Si", "Si", "Si", "Si", "Si", "Si", "C", "C", "C", "C", "C", "C", "C", "Si", "Si", "Si", "Si", "Si", "Si", "Si", "C", "C", "C", "C", "C", "C", "C", "Si", "Si", "Si", "Si", "Si", "Si", "Si", "C", "C", "C", "C", "C", "C", "C", "Si", "Si", "Si", "Si", "Si", "Si", "Si", "C", "C", "C", "C", "C", "C", "C", "Si", "Si", "Si", "Si", "Si", "Si", "Si", "C", "C", "C", "C", "C", "C", "C", "Si", "Si", "Si", "Si", "Si", "Si", "Si", "C", "C", "C", "C", "C", "C", "C", "Si", "Si", "Si", "Si", "Si", "Si", "Si", "C", "C", "C", "C", "C", "C", "C", "Si", "Si", "Si", "Si", "Si", "Si", "Si", "C", "C", "C", "C", "C", "C", "C", "Si", "Si", "Si", "Si", "Si", "Si", "Si", "Si", "Y", "Y", "Y", "Y", "Ge", "Ge", "Ge", "Y", "Y", "Y", "Ge", "Y", "Y", "Ge", "Ge", "Y", "Y", "Y", "Ge", "Y", "Y", "Ge", "Ge", "Y", "Y", "Y", "Ge", "Y", "Y", "Ge", "Ge", "Y", "Y", "Y"], "cartesian_positions_angstrom": [[-5.073, 1.946, -14.742], [-4.461, -1.444, -14.082], [-1.619, 6.885, -13.937], [-2.448, 2.508, -13.898], [-5.915, -3.673, -12.476], [-3.558, 4.866, -12.373], [-2.931, 0.18, -12.126], [-6.263, -0.074, -12.052], [-4.611, 0.851, -10.471], [-3.018, -1.767, -10.445], [-1.536, 6.156, -10.398], [-6.172, -1.817, -10.405], [-1.5, 0.906, -10.408], [-6.185, 3.604, -10.436], [-3.129, 3.591, -10.368], [-6.149, 1.823, -9.843], [-3.087, 1.836, -9.8], [-4.59, -0.954, -9.785], [-1.477, -0.907, -9.776], [-4.663, 4.454, -9.754], [-1.582, 4.389, -9.736], [-6.169, -3.544, -9.696], [-6.152, 1.776, -7.912], [-3.083, 1.774, -7.888], [-4.609, -0.894, -7.884], [-1.532, -0.887, -7.871], [-4.628, 4.452, -7.854], [-1.539, 4.43, -7.846], [-6.156, -3.553, -7.821], [-6.15, 0.001, -7.262], [-3.073, 0.0, -7.256], [-4.622, 2.664, -7.254], [-3.079, 5.33, -7.238], [-7.684, 2.654, -7.238], [-1.55, 2.659, -7.223], [-4.618, -2.66, -7.219], [-4.617, -2.662, -5.332], [-6.152, 0.002, -5.355], [-3.077, -0.0, -5.352], [-4.617, 2.663, -5.351], [0.003, -0.004, -5.343], [-1.544, 2.66, -5.334], [-3.079, 5.329, -5.342], [-6.155, -3.555, -4.72], [-1.538, 4.441, -4.725], [-4.615, -0.885, -4.723], [-6.152, 1.774, -4.723], [-1.539, -0.889, -4.723], [-3.081, 1.774, -4.722], [-4.615, 4.44, -4.722], [-6.153, -3.553, -2.831], [-1.538, 4.441, -2.831], [-4.615, -0.888, -2.831], [-6.153, 1.776, -2.831], [-1.538, -0.888, -2.831], [-3.077, 1.776, -2.831], [-4.615, 4.441, -2.831], [-1.538, 0.888, -2.204], [-3.077, 3.553, -2.204], [-6.153, -1.776, -2.204], [-1.538, 6.217, -2.204], [-3.077, -1.776, -2.204], [-4.615, 0.888, -2.204], [-6.153, 3.553, -2.204], [-1.538, 0.888, -0.317], [-3.077, 3.553, -0.317], [-6.153, -1.776, -0.317], [-1.538, 6.217, -0.317], [-3.077, -1.776, -0.317], [-4.615, 0.888, -0.317], [-6.153, 3.553, -0.317], [-4.615, -2.664, 0.314], [-6.153, 0.0, 0.314], [-3.077, 0.0, 0.314], [-4.615, 2.664, 0.314], [0.0, 0.0, 0.314], [-1.538, 2.664, 0.314], [-3.077, 5.329, 0.314], [-4.615, -2.664, 2.206], [-6.153, 0.0, 2.206], [-3.077, 0.0, 2.206], [-4.615, 2.664, 2.206], [0.0, 0.0, 2.206], [-1.538, 2.664, 2.206], [-3.077, 5.329, 2.206], [-1.538, 0.888, 2.831], [-3.077, 3.553, 2.831], [-6.153, -1.776, 2.831], [-1.538, 6.217, 2.831], [-3.077, -1.776, 2.831], [-4.615, 0.888, 2.831], [-6.153, 3.553, 2.831], [-1.541, 0.894, 4.723], [-3.078, 3.551, 4.72], [-6.146, -1.779, 4.721], [-1.54, 6.222, 4.721], [-3.076, -1.774, 4.724], [-4.618, 0.887, 4.727], [-6.155, 3.553, 4.719], [-6.151, -3.555, 5.351], [-1.533, 4.44, 5.328], [-4.612, -0.89, 5.358], [-6.156, 1.78, 5.352], [-1.541, -0.878, 5.348], [-3.081, 1.775, 5.352], [-4.619, 4.44, 5.341], [-1.529, 4.442, 7.2], [-4.618, 4.44, 7.23], [-1.547, -0.873, 7.242], [-6.155, 1.782, 7.246], [-6.15, -3.558, 7.251], [-3.083, 1.776, 7.249], [-4.611, -0.891, 7.266], [-3.065, 5.329, 7.805], [-1.54, 2.676, 7.843], [-6.161, 0.005, 7.861], [-4.612, -2.674, 7.88], [-4.618, 2.67, 7.879], [-7.694, 2.656, 7.885], [-3.082, 0.011, 7.904], [-3.039, 5.322, 9.655], [-1.536, 2.683, 9.722], [-4.617, 2.683, 9.787], [-6.168, 0.016, 9.749], [-1.544, 7.964, 9.8], [-4.609, -2.692, 9.811], [-3.089, 0.014, 9.858], [-4.532, 4.475, 10.354], [-1.54, -0.949, 10.391], [-1.537, 4.444, 10.41], [-4.675, -0.908, 10.397], [-6.214, -3.579, 10.388], [-3.052, 1.864, 10.457], [-6.134, 1.773, 10.497], [-3.568, 5.79, 12.484], [-4.765, -2.926, 12.714], [-3.669, 0.266, 12.761], [-2.13, 3.31, 13.369], [-7.098, 1.472, 13.521], [-4.92, 3.276, 14.614], [-1.551, 0.581, 14.665], [-5.67, -0.938, 14.72], [-4.15, 5.975, 15.304], [-5.657, -3.749, 16.261], [-3.917, 1.266, 16.28], [-4.129, -1.468, 17.897], [-6.926, -0.526, 17.368], [-4.08, 4.144, 18.393], [-6.28, 2.2, 18.264], [-1.936, 2.285, 18.31], [-1.407, -0.612, 18.451], [-5.539, -3.235, 19.802], [-4.273, 0.806, 19.803], [-1.623, 0.654, 21.308], [-2.146, 3.536, 21.291], [-7.18, 1.43, 21.523], [-4.974, 3.341, 21.531], [-5.609, -0.954, 21.786], [-2.833, -1.883, 21.816], [-5.836, -3.612, 23.283], [-3.887, 1.074, 23.29], [-4.066, -1.486, 24.767], [-6.849, -0.546, 24.614], [-4.068, 4.116, 24.717], [-6.281, 2.218, 24.851], [-1.926, 2.209, 25.172], [-1.391, -0.69, 25.679], [-5.357, -3.287, 26.804], [-4.413, 0.98, 26.872]]}, "structure_relaxed_in_r2scan": {"lattice_angstrom": [[-1.538, 7.993, 0.0], [-6.153, -5.329, 0.0], [2.943, 1.91, 42.408]], "species": ["Y", "Ge", "Ge", "Ge", "Y", "Y", "Y", "Y", "C", "C", "C", "C", "C", "C", "C", "Si", "Si", "Si", "Si", "Si", "Si", "Si", "C", "C", "C", "C", "C", "C", "C", "Si", "Si", "Si", "Si", "Si", "Si", "Si", "C", "C", "C", "C", "C", "C", "C", "Si", "Si", "Si", "Si", "Si", "Si", "Si", "C", "C", "C", "C", "C", "C", "C", "Si", "Si", "Si", "Si", "Si", "Si", "Si", "C", "C", "C", "C", "C", "C", "C", "Si", "Si", "Si", "Si", "Si", "Si", "Si", "C", "C", "C", "C", "C", "C", "C", "Si", "Si", "Si", "Si", "Si", "Si", "Si", "C", "C", "C", "C", "C", "C", "C", "Si", "Si", "Si", "Si", "Si", "Si", "Si", "C", "C", "C", "C", "C", "C", "C", "Si", "Si", "Si", "Si", "Si", "Si", "Si", "C", "C", "C", "C", "C", "C", "C", "Si", "Si", "Si", "Si", "Si", "Si", "Si", "Si", "Y", "Y", "Y", "Y", "Ge", "Ge", "Ge", "Y", "Y", "Y", "Ge", "Y", "Y", "Ge", "Ge", "Y", "Y", "Y", "Ge", "Y", "Y", "Ge", "Ge", "Y", "Y", "Y", "Ge", "Y", "Y", "Ge", "Ge", "Y", "Y", "Y"], "cartesian_positions_angstrom": [[-5.111, 1.982, -14.813], [-4.513, -1.396, -14.171], [-1.639, 6.957, -13.948], [-2.494, 2.521, -13.931], [-5.957, -3.606, -12.446], [-3.496, 4.862, -12.271], [-2.933, 0.165, -12.106], [-6.241, -0.026, -12.034], [-4.609, 0.858, -10.473], [-3.03, -1.766, -10.45], [-1.548, 6.154, -10.405], [-6.17, -1.814, -10.425], [-1.494, 0.913, -10.42], [-6.178, 3.602, -10.429], [-3.12, 3.578, -10.341], [-6.152, 1.829, -9.836], [-3.081, 1.832, -9.789], [-4.595, -0.949, -9.779], [-1.483, -0.902, -9.772], [-4.664, 4.443, -9.734], [-1.575, 4.389, -9.727], [-6.156, -3.543, -9.689], [-6.149, 1.775, -7.911], [-3.078, 1.768, -7.885], [-4.609, -0.895, -7.882], [-1.529, -0.887, -7.873], [-4.624, 4.453, -7.849], [-1.532, 4.431, -7.843], [-6.153, -3.552, -7.826], [-6.147, 0.002, -7.256], [-3.071, -0.002, -7.252], [-4.616, 2.662, -7.253], [-3.074, 5.33, -7.236], [-7.683, 2.655, -7.239], [-1.546, 2.659, -7.223], [-4.614, -2.66, -7.216], [-4.616, -2.661, -5.331], [-6.148, 0.001, -5.353], [-3.074, -0.001, -5.351], [-4.616, 2.663, -5.352], [0.005, -0.005, -5.344], [-1.542, 2.661, -5.335], [-3.076, 5.329, -5.342], [-6.154, -3.555, -4.718], [-1.536, 4.442, -4.722], [-4.613, -0.885, -4.719], [-6.15, 1.774, -4.721], [-1.537, -0.889, -4.721], [-3.079, 1.773, -4.72], [-4.614, 4.44, -4.72], [-6.153, -3.553, -2.831], [-1.538, 4.441, -2.831], [-4.615, -0.888, -2.831], [-6.153, 1.776, -2.831], [-1.538, -0.888, -2.831], [-3.077, 1.776, -2.831], [-4.615, 4.441, -2.831], [-1.538, 0.888, -2.204], [-3.077, 3.553, -2.204], [-6.153, -1.776, -2.204], [-1.538, 6.217, -2.204], [-3.077, -1.776, -2.204], [-4.615, 0.888, -2.204], [-6.153, 3.553, -2.204], [-1.538, 0.888, -0.317], [-3.077, 3.553, -0.317], [-6.153, -1.776, -0.317], [-1.538, 6.217, -0.317], [-3.077, -1.776, -0.317], [-4.615, 0.888, -0.317], [-6.153, 3.553, -0.317], [-4.615, -2.664, 0.314], [-6.153, 0.0, 0.314], [-3.077, 0.0, 0.314], [-4.615, 2.664, 0.314], [0.0, 0.0, 0.314], [-1.538, 2.664, 0.314], [-3.077, 5.329, 0.314], [-4.615, -2.664, 2.206], [-6.153, 0.0, 2.206], [-3.077, 0.0, 2.206], [-4.615, 2.664, 2.206], [0.0, 0.0, 2.206], [-1.538, 2.664, 2.206], [-3.077, 5.329, 2.206], [-1.538, 0.888, 2.831], [-3.077, 3.553, 2.831], [-6.153, -1.776, 2.831], [-1.538, 6.217, 2.831], [-3.077, -1.776, 2.831], [-4.615, 0.888, 2.831], [-6.153, 3.553, 2.831], [-1.546, 0.898, 4.722], [-3.085, 3.555, 4.721], [-6.153, -1.774, 4.721], [-1.547, 6.227, 4.721], [-3.083, -1.771, 4.724], [-4.625, 0.889, 4.728], [-6.161, 3.555, 4.718], [-6.157, -3.549, 5.349], [-1.54, 4.447, 5.33], [-4.619, -0.886, 5.361], [-6.163, 1.783, 5.354], [-1.55, -0.872, 5.347], [-3.09, 1.778, 5.35], [-4.628, 4.443, 5.341], [-1.542, 4.454, 7.201], [-4.634, 4.446, 7.229], [-1.559, -0.863, 7.24], [-6.169, 1.79, 7.25], [-6.164, -3.548, 7.247], [-3.098, 1.782, 7.245], [-4.625, -0.886, 7.273], [-3.08, 5.34, 7.803], [-1.557, 2.686, 7.837], [-6.174, 0.016, 7.876], [-4.63, -2.673, 7.888], [-4.632, 2.676, 7.882], [-7.708, 2.669, 7.892], [-3.096, 0.019, 7.908], [-3.06, 5.343, 9.649], [-1.561, 2.713, 9.703], [-4.627, 2.694, 9.791], [-6.175, 0.029, 9.767], [-1.57, 7.992, 9.811], [-4.636, -2.699, 9.825], [-3.104, 0.028, 9.864], [-4.538, 4.478, 10.339], [-1.553, -0.933, 10.38], [-1.554, 4.476, 10.428], [-4.688, -0.916, 10.395], [-6.279, -3.548, 10.429], [-3.057, 1.888, 10.453], [-6.151, 1.796, 10.531], [-3.523, 5.786, 12.463], [-4.695, -2.976, 12.643], [-3.619, 0.247, 12.688], [-2.037, 3.239, 13.187], [-7.022, 1.378, 13.476], [-4.844, 3.223, 14.537], [-1.454, 0.508, 14.592], [-5.575, -1.0, 14.724], [-4.08, 5.938, 15.264], [-5.584, -3.766, 16.2], [-3.853, 1.228, 16.228], [-4.091, -1.493, 17.853], [-6.871, -0.543, 17.37], [-4.021, 4.115, 18.34], [-6.21, 2.187, 18.217], [-1.872, 2.25, 18.238], [-1.348, -0.629, 18.38], [-5.482, -3.261, 19.752], [-4.213, 0.758, 19.754], [-1.573, 0.628, 21.245], [-2.093, 3.501, 21.226], [-7.125, 1.387, 21.462], [-4.937, 3.295, 21.488], [-5.549, -0.992, 21.741], [-2.776, -1.924, 21.743], [-5.802, -3.65, 23.237], [-3.807, 1.023, 23.256], [-4.018, -1.531, 24.721], [-6.787, -0.592, 24.556], [-4.012, 4.075, 24.657], [-6.207, 2.169, 24.777], [-1.858, 2.139, 25.131], [-1.331, -0.767, 25.64], [-5.3, -3.334, 26.796], [-4.35, 0.993, 26.861]]}}], "notes_on_the_results": {"notes": ["the search could add or remove atoms at the chemical potentials given, as if from a reservoir, and the interface energy includes what that gained; had the two crystals been their only source, with pure elements left over, the same cells would give 1.58 J/m², or less if those elements reacted in turn"]}, "run_times": ["structure search with the learned potential PET-MAD (169 atoms): 738 s on 16 vCPUs (AMD EPYC).", "r²SCAN relaxation in our DFT code (169 atoms): 445 s on 16 vCPUs (Intel Xeon).", "r²SCAN single point in our DFT code (169 atoms): 381 s on 16 vCPUs (AMD EPYC)."]}